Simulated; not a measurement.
{"formula": "Sr3GeO", "space_group": "Pnma", "property": "orbital make-up of the electronic states", "method": {"name": "r²SCAN+rVV10, with Löwdin's projections of the states", "program": "our DFT code", "known_error": "In our tests on 61 crystals, our DFT code and VASP agreed within 0.05 eV on a centre and 1 point on a share nine times in ten, but another choice of orbitals often changes a share by 10 to 60% of itself, and typically moves a centre by 0.1 eV, or by 0.3 for an early metal's d and 0.7 for a metal's p."}, "notes": ["Our DFT code projects the states on free atoms' orbitals, made orthogonal by Löwdin's method, and our own script averages over energy, so counts and shares are approximate.", "A shell's centre is the mean energy of the middle 80% of its filled states, over all its element's atoms, and its marks are the means around their 10% and 90% points. Its count includes its share of the bonds, so a formally empty shell has one too.", "What a shell has below the lowest energy that is counted, as in the 2s bands of N, O and F, is left out, so its count can be short.", "Energies are from the valence-band top, and states are counted down to −12 eV, or −17 for Ge 4s. A shell may have gaps between its marks, so its centre is a mean and needn't be a level. Weight in a distant band can pull a mark far out, and the centre too.", "The shares of the highest filled and the lowest empty state are means over any states that are degenerate with them. Those within 0.3 eV can differ, since a flatter band nearby can outweigh that state.", "The rest of the states lies in shells that aren't named, such as most elements' outer s, or in no orbital, as between the atoms. Most metals' empty p shells aren't projected on, so their neighbours' counts and shares take in part of that weight.", "The empty d shell of Sr is projected on for the shares, and not for the counts.", "The d shell of Sr is wide enough to take in part of the neighbours' states, so its weight in the filled states can be too high."], "caution": "The crystal's structure or ground state is in some doubt; see the notes after the results.", "values": {"filled_shells": {"Ge 4s": {"electrons_per_atom": 1.7, "centre_eV": -7.33, "lower_mark_eV": -7.5, "upper_mark_eV": -7.0}, "Ge 4p": {"electrons_per_atom": 4.4, "centre_eV": -1.11, "lower_mark_eV": -1.9, "upper_mark_eV": -0.6}, "O 2p": {"electrons_per_atom": 5.4, "centre_eV": -4.18, "lower_mark_eV": -4.7, "upper_mark_eV": -3.7}}, "shares_within_0.3_eV_of_the_valence_band_top_percent": {"Ge 4p": 69, "Sr 4d": 26, "O 2p": 1, "the rest": 4}, "shares_within_0.3_eV_of_the_conduction_band_bottom_percent": {"Sr 4d": 88, "Ge 4p": 4, "Ge 4s": 1, "the rest": 7}, "shares_of_the_highest_filled_state_percent": {"Ge 4p": 80, "Sr 4d": 16, "O 2p": 1, "the rest": 4}, "shares_of_the_lowest_empty_state_percent": {"Sr 4d": 92, "the rest": 7}}, "structure": {"cell": {"a": 7.109, "b": 10.06, "c": 7.109}, "sites": [["Sr", "4c", 0.0073, 0.25, 0.0575], ["Sr", "8d", 0.2234, 0.0297, 0.7231], ["Ge", "4c", 0.4805, 0.25, -0.0046], ["O", "4a", 0, 0, 0]], "relaxed_in": "r²SCAN+rVV10", "starting_structure": "a measured one from the Crystallography Open Database"}, "ground_state": {"method": "r²SCAN+rVV10", "program": "our DFT code", "energy_above_hull_meV_per_atom": 0, "magnetic_order": "none"}, "notes_on_the_results": {"notes": ["The remaining notes are on the crystal's structure and ground state.", "At its size, the gap in r²SCAN+rVV10 is typically 20 to 40% too narrow, by our tests, and can be under half the real one."]}, "run_times": {"this_property": ["Our DFT code, r²SCAN+rVV10 single point with density of states, 2 runs (20 atoms, 48 k-points, 384-point k-mesh for the density of states): 39 to 59 s each on 16 vCPUs (AMD EPYC).", "Of these, the runs added for the analysis of the shells used 16 vCPU-minutes.", "Of these, the runs added for the analysis of the band edges used 10 vCPU-minutes."]}}